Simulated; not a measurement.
{"formula": "Cu2InAlTe4", "space_group": "I-42m", "property": "point defect", "of": {"defect": "Sn on In's site"}, "method": {"name": "HSE06 supercell at one k-point, with the atoms held where r²SCAN+rVV10 left them after a search in PBEsol, and corrected for its size", "program": "VASP 6.6.1, with our DFT code for the band gap and the permittivities, and pydefect 0.10.1 for the correction"}, "notes": ["Charges from +1 to −1 were calculated, in a supercell of 48 atoms whose images lie 11.4 Å apart. There, at one mean-value k-point, away from Γ, VASP relaxed ten defect structures with PBEsol, and then, with r²SCAN+rVV10, the best at each charge that the defect held. A relaxation stops, often at its first step in the second functional, once it is predicted to gain under 4 meV more in the first or 8 meV in the second, and that gain is counted. One that runs out of steps may have up to 50 meV left. The size correction (after Kumagai and Oba) uses a static permittivity of 11.5 to 12.0 by axis.", "Only the nearest neighbours are listed, so longer bonds may be left out.", "The remaining notes are on the crystal's structure and ground state.", "r²SCAN+rVV10 puts Cu's and Ag's filled d levels too high, so such a compound's gap is typically 0.6 to 1.1 eV too narrow, and can close.", "With spin–orbit coupling a gap in r²SCAN+rVV10 is usually too narrow, so it needn't be nearer the real one than the gap without."], "caution": "Some of these results are doubtful; see the notes after them.", "structure": {"cell": {"a": 6.1, "c": 12.197}, "sites": [["Cu", "4d", 0, 0.5, 0.25], ["In", "2a", 0, 0, 0], ["Al", "2b", 0, 0, 0.5], ["Te", "8i", 0.2372, 0.2372, 0.3638]], "relaxed_in": "r²SCAN+rVV10", "starting_structure": "a calculated one from the Alexandria database"}, "values": {"host_band_gap_eV": 1.19, "stable_charges": [1, 0, -1], "transition_levels": [{"charges": "+1/0", "above_valence_band_eV": 0.65, "below_conduction_band_eV": 0.54}, {"charges": "0/-1", "above_valence_band_eV": 0.97, "below_conduction_band_eV": 0.23}]}, "ground_state": {"method": "r²SCAN+rVV10", "program": "our DFT code", "energy_above_hull_meV_per_atom": 3, "magnetic_order": "none"}, "notes_on_the_results": {"notes": ["VASP then ran HSE06 on three of the defect's structures and on the perfect cell, with the atoms held. Those are the states that were stable in r²SCAN or might become so, and the hybrid hasn't tested any other charge. The valence-band top is the perfect cell's highest level, moved by r²SCAN's step from its k-point to the true top, and the gap of 1.2 eV is HSE06's by our DFT code. These values leave out spin–orbit coupling, which narrows the ground state's gap by 0.16 eV.", "As the Fermi level rises through the gap, the defect's charge goes from +1 to 0, then −1. (+1/0) lies 0.65 eV above the valence-band top and 0.54 eV below the conduction-band bottom. (0/−1) lies 0.97 eV above the valence-band top and 0.23 eV below the conduction-band bottom.", "Counting from the valence-band top, the study from r²SCAN+rVV10's energies, in the same gap, has (+1/0) at 0.65 eV; (0/−1) at 1.00 eV.", "At a charge of +1, it has 4 Te at 2.82 Å, where In had 4 Te at 2.81 Å. At a charge of 0, with one unpaired electron and 79% of the atoms' spin on one Sn and four Te, it has 4 Te at 2.90 Å, where In had 4 Te at 2.81 Å. At a charge of −1, it has 4 Te at 3.01 Å, where In had 4 Te at 2.81 Å.", "Not every starting structure settled in the search for a distortion that traps an electron at a charge of +1, so a lower state at a charge of 0 may have been missed."], "on_the_method": {"known_error": "Twenty donors' levels were 0.13 eV from measured ones on average, but the eight deeper than 0.1 eV were 0.3 off and the worst 1.2."}}, "run_times": {"this_property": ["Our DFT code, r²SCAN single point, 2 runs (8 atoms): 9 s (75 k-points) and 13 s (200 k-points) on 4 vCPUs (AMD EPYC).", "Our DFT code, r²SCAN single point with band energies, 3 runs (8 atoms): from 9 s (5×5×5 k-mesh, bands at 7 k-points) to 28 s (5×5×5 k-mesh, bands at 70 k-points) on 4 vCPUs, summing to 46 s.", "Our DFT code, HSE06 single point with band energies (8 atoms, 75 k-points, bands at 2 k-points): 67 s on 16 vCPUs (AMD EPYC).", "Our DFT code, r²SCAN DFPT Γ-point phonons, permittivity and Born charges with their ground state (8 atoms, 200 k-points, further k-points of its own for the field's response): 75 s on 16 vCPUs (AMD EPYC).", "pydefect, finite-size charge corrections, 14 runs: 2 to 4 s each on 4 vCPUs (AMD EPYC), summing to 36 s.", "Its runs, timed or not, include those on the perfect crystal, and the semilocal search for the defect's structures."]}}